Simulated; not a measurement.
{"formula": "EuPdSbO6", "space_group": "P-31c", "property": "orbital make-up of the electronic states", "method": {"name": "r²SCAN, with Löwdin's projections of the states", "program": "our DFT code", "known_error": "In our tests on 61 crystals, our DFT code and VASP agreed within 0.05 eV on a centre and 1 point on a share nine times in ten, but another choice of orbitals often changes a share by 10 to 60% of itself, and typically moves a centre by 0.1 eV, or by 0.3 for an early metal's d and 0.7 for a metal's p."}, "notes": ["Our DFT code projects the states on free atoms' orbitals, made orthogonal by Löwdin's method, and our own script averages over energy, so counts and shares are approximate.", "A shell's centre is the mean energy of the middle 80% of its filled states, over all its element's atoms, and its marks are the means around their 10% and 90% points. Its count includes its share of the bonds, so a formally empty shell has one too.", "What a shell has below the lowest energy that is counted, as in the 2s bands of N, O and F, is left out, so its count can be short.", "Energies are from the valence-band top, and states are counted down to −12 eV, or −17 for Sb 5s. A shell may have gaps between its marks, so its centre is a mean and needn't be a level. Weight in a distant band can pull a mark far out, and the centre too.", "The shares of the highest filled and the lowest empty state are means over any states that are degenerate with them. Those within 0.3 eV can differ, since a flatter band nearby can outweigh that state.", "The rest of the states lies in shells that aren't named, such as most elements' outer s, or in no orbital, as between the atoms. Most metals' empty p shells aren't projected on, so their neighbours' counts and shares take in part of that weight.", "The d shell of Eu is wide enough to take in part of the neighbours' states, so its weight in the filled states can be too high.", "These states are calculated without spin–orbit coupling, which would split Eu 4f and Sb 5p.", "The remaining notes are on the crystal's structure and ground state.", "r²SCAN puts Eu's filled 4f levels too high, which narrows the gap of a compound of divalent Eu or closes it, and its volume can be 5% too small. It also binds trivalent Eu too weakly, by about 0.6 eV for each Eu atom beyond its usual error, in our test against measurement.", "Beside the open 4f shell of trivalent Ce, Eu or Yb, the gap in r²SCAN usually opens at the 4f levels, and was 4 to 8 times too narrow in our tests on five oxides.", "r²SCAN can choose the wrong magnetic order, or give one to a crystal that really has none."], "caution": "The crystal's structure or ground state is in some doubt; see the notes after the results.", "structure": {"cell": {"a": 5.204, "c": 10.031}, "sites": [["Eu", "2b", 0, 0, 0], ["Pd", "2c", "1/3", "2/3", 0.25], ["Sb", "2d", "2/3", "1/3", 0.25], ["O", "12i", 0.0008, 0.3622, 0.6408]], "relaxed_in": "r²SCAN", "starting_structure": "a guess, made by putting other elements into another crystal's structure, and relaxing or resizing it with learned potentials"}, "values": {"filled_shells": {"Eu 5d": {"electrons_per_atom": 1.0, "centre_eV": -3.18, "lower_mark_eV": -5.8, "upper_mark_eV": -1.1}, "Eu 4f": {"electrons_per_atom": 6.2, "centre_eV": -1.09, "lower_mark_eV": -1.9, "upper_mark_eV": -0.4}, "Pd 4d": {"electrons_per_atom": 7.8, "centre_eV": -3.7, "lower_mark_eV": -5.9, "upper_mark_eV": -0.6}, "Sb 5s": {"electrons_per_atom": 0.7, "centre_eV": -7.87, "lower_mark_eV": -8.2, "upper_mark_eV": -4.5}, "Sb 5p": {"electrons_per_atom": 1.0, "centre_eV": -4.78, "lower_mark_eV": -6.0, "upper_mark_eV": -2.2}, "O 2p": {"electrons_per_atom": 4.9, "centre_eV": -2.75, "lower_mark_eV": -5.7, "upper_mark_eV": -0.7}}, "shares_within_0.3_eV_of_the_valence_band_top_percent": {"O 2p": 57, "Eu 4f": 20, "Pd 4d": 19, "Eu 5d": 1, "the rest": 2}, "shares_within_0.3_eV_of_the_conduction_band_bottom_percent": {"Eu 4f": 82, "O 2p": 14, "Pd 4d": 2, "the rest": 2}, "shares_of_the_highest_filled_state_percent": {"O 2p": 49, "Eu 4f": 31, "Pd 4d": 17, "the rest": 2}, "shares_of_the_lowest_empty_state_percent": {"Eu 4f": 88, "O 2p": 8, "Pd 4d": 2, "the rest": 2}, "other_spins_edge_below_the_valence_band_top_eV": 0.18, "other_spins_edge_above_the_conduction_band_bottom_eV": 1.79, "top_and_bottom_have_opposite_spins": false}, "ground_state": {"method": "r²SCAN", "program": "our DFT code", "energy_above_hull_meV_per_atom": 0, "magnetic_order": "ferromagnetic", "kind_of_order_is_decided_in_this_method": false}, "notes_on_the_results": {"notes": ["The remaining notes are on the crystal's structure and ground state.", "Its Eu has a moment of about 6 μB, which marks it as trivalent, or nearly so. The real trivalent ion has no moment in its ground state, since its orbital moment, which is left out here, cancels its spin. r²SCAN also puts its one empty majority-spin 4f level at or just above the Fermi level, which closes any real gap or makes it far too narrow.", "A distortion to a lower symmetry strains the crystal by up to 0.3% and shifts atoms by up to 0.01 Å, which is averaged out in the structure that is given."]}, "run_times": {"this_property": ["Our DFT code, r²SCAN single point with density of states (72 atoms, 48 k-points, 252-point k-mesh for the density of states, spin-polarised): 27 min on 32 vCPUs (AMD EPYC)."]}}